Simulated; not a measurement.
{"formula": "Zr3Al3C5", "space_group": "P6_3/mmc", "property": "phonon-limited electrical resistivity", "method": {"name": "An attempt at harmonic phonons and their coupling to the electrons by linear response in r²SCAN, without spin–orbit coupling", "program": "dft", "known_error": "In our tests, several metals that have been made had an imaginary phonon in PBEsol, and of the 48 that didn't, three had one in r²SCAN."}, "values": {"resistivity_300K_microohm_cm": null}, "structure": {"cell": {"a": 3.348, "c": 27.638}, "sites": [["Zr", "2a", 0, 0, 0], ["Zr", "4f", "1/3", "2/3", 0.5955], ["Al", "2b", 0, 0, 0.25], ["Al", "4f", "1/3", "2/3", 0.1774], ["C", "2c", "1/3", "2/3", 0.25], ["C", "4e", 0, 0, 0.1525], ["C", "4f", "1/3", "2/3", 0.0502]], "relaxed_in": "r²SCAN", "starting_structure": "a calculated one from the Materials Project"}, "ground_state": {"method": "r²SCAN", "program": "dft", "energy_above_hull_meV_per_atom": 0, "magnetic_order": "none"}, "notes_on_the_results": {"notes": ["No value is given. In r²SCAN it has an imaginary harmonic phonon, of 6.8i meV at q = (0.5, 0, 0) in the reciprocal axes of the cell that is given. The crystal may distort, or be held by its atoms' own motion, or the functional may be wrong. In that phonon, Al has 79% of the atoms' mean square displacement and C 20%. That displacement is 89% along c and 11% in the plane of a and b. Of the mean square motion between Al and its nearest neighbours (C), 1% is along the bonds and the rest across them. The run stops at the first phonon past about 2.5i meV, so any that it hadn't reached may be more strongly imaginary."]}, "run_times": {"this_property": ["r²SCAN single point (22 atoms, 49 k-points): 8 s on 4 vCPUs (AMD EPYC).", "r²SCAN single point (22 atoms, 450 k-points): 10 s on 16 vCPUs (AMD EPYC).", "r²SCAN relaxation (22 atoms, 242 k-points, 3 steps): 8 s on 16 vCPUs (AMD EPYC).", "r²SCAN DFPT electron–phonon coupling with its ground state, Boltzmann resistivity and Eliashberg equations, stopped early after an imaginary phonon (22 atoms, 128 k-points, 16-point q-mesh): 27 min on 60 vCPUs (Intel Xeon).", "Together these used 27 vCPU-hours."]}}